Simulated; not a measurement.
{"formula": "Sr3AsBrCl2", "space_group": "P4/mmm", "property": "refractive index and optical absorption", "method": {"name": "r²SCAN+rVV10 by independent particles, moved to HSE06's gap, without excitons, local fields, phonons or spin–orbit coupling", "program": "dft", "known_error": "In our tests on 54 crystals with direct gaps over 1.2 eV, it missed the refractive index measured below the gap by 3% on average, while Abbe numbers were about a quarter too high, and absorption near the edge was often only half the measured."}, "notes": ["The onsets share the error of HSE06's gap. In our tests on 150 semiconductors to which it gave 1 to 4 eV, HSE06 missed the measured gap by 0.3 eV on average, and was up to about 1 eV too narrow in ionic ones.", "The remaining notes are on the crystal's structure and ground state.", "The gap in r²SCAN+rVV10 is typically 20 to 30% too narrow, by our tests."], "values": {"refractive_index_at_long_wavelengths": 2.03, "electronic_permittivity": 4.12, "refractive_index_at_589_nm": 2.23, "refractive_index_at_589_nm_by_polarisation": {"across c": 2.25, "along c": 2.19}, "birefringence_at_long_wavelengths": 0.029, "birefringence_at_589_nm": 0.063, "abbe_number": null, "onset_of_direct_absorption_at_1_per_μm_eV": 2.34, "onset_above_band_gap_eV": 0.09, "onset_of_direct_absorption_at_10_per_μm_eV": 2.8, "direct_absorption_at_589_nm_per_μm": 0, "efficiency_of_an_ideal_solar_cell_0.5_μm_thick_by_direct_absorption_percent": 15.1}, "structure": {"cell": {"a": 6.149, "c": 6.033}, "sites": [["Sr", "1a", 0, 0, 0], ["Sr", "2e", 0, 0.5, 0.5], ["As", "1b", 0, 0, 0.5], ["Br", "1d", 0.5, 0.5, 0.5], ["Cl", "2f", 0, 0.5, 0]], "relaxed_in": "r²SCAN+rVV10", "starting_structure": "a calculated one from the Open Quantum Materials Database"}, "ground_state": {"method": "r²SCAN+rVV10", "program": "dft", "energy_above_hull_meV_per_atom": 22, "magnetic_order": "none"}, "notes_on_the_results": {"notes": ["Every transition is moved up by 0.47 eV, which makes the least direct gap 2.25 eV, as in HSE06. That is also its band gap.", "The transition across r²SCAN+rVV10's least direct gap, at Γ, is forbidden or nearly so: its Kane energy 2|p|²/m is under 0.01 eV. The first transition at that point whose mean Kane energy is 1 eV or more lies 0.08 eV higher.", "Some polarisation reaches 1 per μm at 2.33 eV, and at 2.42 eV all of them do, a spread of 0.09 eV. By axis, it is first reached at 2.33 eV across c and 2.42 eV along c.", "Up to 9 eV, the mean ε₂, smoothed by 0.1 eV, has peaks of 2.6 at 3.2 eV, 3.1 at 5.5 eV, 4.1 at 7.0 eV and 4.2 at 7.7 eV.", "The mean index rises by 0.2520 from 656 to 486 nm, for an Abbe number of 4.9, which doesn't count, since the crystal absorbs at or near those wavelengths.", "Sunlight (AM1.5G) offers 9.7 mA/cm² above the band gap of 2.25 eV, of which a film 500 nm thick on a mirror, with no reflection at its front, absorbs 8.4. With only the radiative loss of a perfect absorber with that gap, a film's efficiency would be 15.1%."]}, "run_times": {"this_property": ["HSE06 single point with band energies (7 atoms, 36 k-points, bands at 1 k-point): 12 s on 16 vCPUs (Intel Xeon).", "r²SCAN+rVV10 single point with independent-particle optics (7 atoms, 5×5×5 k-mesh, 88 bands, k·p interpolation between the k-points): 41 s on 4 vCPUs (Intel Xeon).", "r²SCAN+rVV10 single point with independent-particle optics (7 atoms, 5×5×5 k-mesh, 1 k-point for the optics, 30 empty bands): 19 s on 4 vCPUs (Intel Xeon).", "Together these used 7.2 vCPU-minutes."]}}